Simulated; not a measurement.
{"step": "Al(N(CH3)2)2* + ScBr3* → Al(N(CH3)2)2Br* + ScBr2*", "face": "Al₃Sc(111)", "about": "Part of a network of reactions for the thermal atomic layer deposition of Al3Sc on itself. The slab was cut from the crystal at rev-vdW-DF2's lattice (a = 4.094 Å), and is 7.3 Å thick, with its lowest 50% of atoms held and Al and Sc outermost. In rev-vdW-DF2 it had the lowest surface energy of 9 endings of 5 low-index faces that aren't polar, each in its smallest cell, at chemical potentials midway between those of the film's equilibria with its two neighbouring solids. In rev-vdW-DF2's tests of this slab with Cl, CO and an adatom, a finer k-mesh than the energies' moved an energy of adsorption by up to 0.03 eV (2.3%), a wider cell (where the site was the same) by 0.04 eV (2.8%), and more held layers by 0.11 eV (7.6%), where the percentages are of those energies' mean size.", "method": "Plane-wave PAW DFT in our DFT code. rev-vdW-DF2 made the structures and vibrations, from starts that learned potentials proposed, and r²SCAN+rVV10, optB88-vdW and RPBE are single points on those structures. optB88-vdW is close kin to rev-vdW-DF2, so their agreement shows little, and RPBE has no dispersion, so it binds large fragments too weakly. A star marks what is adsorbed. Each fragment is alone in its cell on a clean face, where a film that grows is crowded and rough. Energies are electronic, with no zero-point energy unless they say so. The slab is Al84Sc28, with its lowest 56 atoms held, in a cell of 2.03 nm² by 25 Å, with a dipole correction. Its k-mesh is 2×2 shifted for structures and 2×2 shifted for energies, which are extrapolated from a Gaussian smearing of 0.2 eV. Each energy had a search for lower electronic states. rev-vdW-DF2's also tested for a magnet, and the other methods have spin only where it found one. Wavenumbers are with the slab held still, so by the reduced mass the stretch of a bond to one of its atoms is too low, by up to about half where that atom is much the lighter. Reactants and products are each at their lowest found, and apart, from runs that aren't among those timed here. For a metal complex that any cycle doses, a whole silane, H2, O2, O3 and N2O, that is only among the forms in which it lands from the gas. Atoms count as bonded within 1.22 times the sum of their covalent radii plus 0.1 Å, and hollows of different stacking aren't told apart.", "search": "The learned potential PET-MAD began 18 scans and 40 guesses with the bonds half made, and refined the lowest, which it also tried at 24 other places. Another learned potential climbed from 32 copies of the lowest tops. DFT tried 4 of the lowest paths, and a lower one may exist. Moves between sites and conformers are taken to be faster than the step. One calculator jumped between all these structures, which is the likely cause of any warning on its trajectory's energy.", "known_errors": ["Against 15 barriers of small molecules on Ru, Rh, Ir and NiAl, derived from measurements (three are those of functionals that match molecular beams, one of them RPBE), the mean absolute error was 0.41 eV (46% of the mean size) in rev-vdW-DF2, 0.50 (55%) in r²SCAN+rVV10, 0.35 (39%) in optB88-vdW and 0.16 (18%) in RPBE. On average rev-vdW-DF2 put the 7 from the gas 0.56 eV (77%) too low, the 5 splittings on the surface 0.29 eV (31%) too low and the 3 recombinations 0.28 eV (22%) too high. In rev-vdW-DF2, 29 differences between them of over 0.2 eV (0.87 on average) were 58% off, and 86% had the right sign. So rev-vdW-DF2 missed our pass mark (0.2 eV and 25%, with differences under 50% off and 85% right in sign). RPBE met it. Trends between faces are barely tested. No measured case had a halogen, a precursor or a large ligand, or was on Mo or a silicide.", "In all 26 whole reactions that were checked against tabulated enthalpies (of metal halides, carbonyls and RuO₄), all four methods put the way from the gaseous precursor to the film too far uphill, by a mean 1.6 to 1.9 eV a molecule (47% to 57% of the mean size). Their spread doesn't show this error, and how it's shared among the steps is unknown.", "A random 162 steps were searched again on PET-MAD alone, about three times as hard and from another seed. In rev-vdW-DF2 its top was over 0.1 eV lower (about 14% of a typical barrier) in 24, and that much higher in 11. Only 10 of the lower ones were converged saddles that lead to the products, and those were at most 0.5 eV lower.", "As a test of the program alone, VASP made r²SCAN+rVV10 single points on the same structures for 1099 steps of smaller fragments without spin. Its barriers differed from our DFT code's by a mean 0.004 eV (0.6% of their mean size), and by at most 0.03."], "outcome": "The top is a saddle that was converged on DFT's forces, with a negative curvature along its mode. DFT relaxations from its two sides gave the structures before and after it. Those could stop at 0.05 eV/Å, so either may be a shelf and no true minimum.", "top_above_the_reactants_eV": {"rev-vdW-DF2": 0.45, "r²SCAN+rVV10": 0.45, "optB88-vdW": 0.51, "RPBE": 0.92, "range": "0.47 eV, 81% of their mean size (0.06 eV without RPBE)"}, "reaction_energy_eV": {"rev-vdW-DF2": 0.7, "r²SCAN+rVV10": 0.69, "optB88-vdW": 0.69, "RPBE": 0.95, "range": "0.26 eV, 34% of their mean size (0.01 eV without RPBE)", "signs": "agree"}, "rates": {"about": "By transition-state theory, at kT/h over the highest in free energy of the top and the two sides, with no tunnelling, diffusion or count of equivalent paths. Where two fragments meet, a constant is per site, and is to be multiplied by both coverages. The adsorbate's atoms vibrate harmonically on a rigid slab, with imaginary modes and those under 50 cm⁻¹ raised to that, which understates the entropy of what is loosely bound.", "°C": [200, 300, 400], "forward": {"rev-vdW-DF2_zero_point_change_to_the_top_eV": 0.02, "rev-vdW-DF2_prefactor_over_the_top_at_300_°C_per_s": "1.9e+11", "log10_rate_constant_per_s": {"rev-vdW-DF2": [3.5, 5.0, 6.0], "r²SCAN+rVV10": [3.6, 5.0, 6.0], "optB88-vdW": [3.6, 5.0, 6.0], "RPBE": [0.8, 2.7, 4.0], "range": [2.8, 2.3, 2.0], "range_without_RPBE": [0.1, 0.0, 0.0]}}, "backward": "In every method its free energy only falls, so it's at the theory's ceiling of kT/h, about 1e13 per s."}, "in_rev-vdW-DF2": {"apart": {"Al(N(CH3)2)2*": "Al to 2 Al and 1 Sc; N to 1 Sc", "ScBr3*": "Sc to 3 Al; Br to 1 Sc (×3)", "Al(N(CH3)2)2Br*": "Al to 2 Al and 1 Sc; N to 1 Sc; N to 1 Al", "ScBr2*": "Sc to 3 Al and 2 Sc; Br to 1 Sc (×2)"}, "along_the_path": {"before": {"eV_against_the_top_on_the_structures_mesh": -0.16, "parting_Sc20–Br21_Å": 2.81, "forming_Al1–Br21_Å": 3.93, "bonded": "Al to 3 Al; N to 1 Al; Sc to 3 Al; Br to 1 Sc (×2); Br to 1 Al and 1 Sc"}, "top": {"eV_against_the_top_on_the_structures_mesh": 0.0, "parting_Sc20–Br21_Å": 2.87, "forming_Al1–Br21_Å": 2.96, "bonded": "Al to 3 Al; N to 1 Al; Sc to 3 Al; Br to 1 Sc (×2); Br to 1 Al and 1 Sc"}, "after": {"eV_against_the_top_on_the_structures_mesh": -0.44, "parting_Sc20–Br21_Å": 4.75, "forming_Al1–Br21_Å": 2.43, "bonded": "Al to 2 Al and 1 Sc; N to 1 Al; Sc to 3 Al; Br to 1 Sc (×3)"}}, "at_the_top": {"bonds_to_the_slab_Å": {"Al1–Al(s)": [2.57, 2.73, 3.05], "N15–Al(s)": [2.18], "Sc20–Al(s)": [2.86, 2.92, 3.04], "Br21–Sc(s)": [2.83], "Br22–Sc(s)": [2.85], "Br22–Al(s)": [2.97], "Br23–Sc(s)": [2.8]}, "own_bonds_Å": {"Al1–N6": 1.9, "C2–N6": 1.48, "N6–C7": 1.48, "Al1–N15": 1.91, "C11–N15": 1.48, "N15–C16": 1.48, "Al1–Sc20": 2.92, "N6–Sc20": 2.42, "Al1–Br21": 2.96, "Sc20–Br21": 2.87, "Sc20–Br22": 2.74, "Sc20–Br23": 2.63}, "bader_charge_e": -1.13, "bader_charges_e": {"Al1": 1.16, "C2": 0.3, "N6": -1.39, "C7": 0.29, "C11": 0.26, "N15": -1.5, "C16": 0.29, "Sc20": 1.54, "Br21": -0.72, "Br22": -0.7, "Br23": -0.69}, "work_function_eV": {"clean": 4.43, "with_it": 3.94}, "d_band_centre_of_the_bonded_atoms_when_clean_eV": 1.96, "largest_move_of_a_slab_atom_Å": 0.32, "wavenumbers_cm-1": "82i 37 39 53 57 74 82 90 93 94 98 114 116 133 155 164 173 177 195 200 211 241 244 251 258 287 304 339 380 404 425 518 573 887 892 1011 1019 1067 1079 1082 1086 1119 1127 1199 1203 1364 1387 1402 1413 1420 1422 1428 1441 1445 1446 1453 1460 2841 2881 2886 2896 2899 2926 2928 2945 2947 2980 3021 3044", "structure_Å": "Al1 0.00 0.00 2.04; C2 -1.09 -0.04 4.84; H3 -1.85 -0.56 5.46; H4 -1.36 1.02 4.78; H5 -0.13 -0.11 5.39; N6 -1.00 -0.67 3.51; C7 -0.59 -2.08 3.74; H8 -1.35 -2.62 4.33; H9 0.36 -2.11 4.31; H10 -0.45 -2.61 2.80; C11 2.80 -0.39 2.74; H12 2.72 -0.63 3.82; H13 3.82 0.00 2.56; H14 2.66 -1.34 2.19; N15 1.79 0.60 2.32; C16 2.01 1.83 3.13; H17 3.03 2.21 2.95; H18 1.30 2.61 2.84; H19 1.90 1.61 4.20; Sc20 -2.91 -0.03 2.17; Br21 -1.55 2.45 2.66; Br22 -3.41 -2.72 2.32; Br23 -5.36 0.72 2.79; Al(s) -1.22 -0.12 -0.21; Al(s) 1.73 0.99 0.18; Al(s) 0.99 -2.01 -0.03; Al(s) -3.94 -1.00 -0.32; Al(s) -3.39 1.77 -0.23; Sc(s) -0.68 2.70 -0.02; Sc(s) -1.80 -2.92 -0.03; Al(s) -4.54 -4.00 -0.12; Sc(s) -6.06 0.84 0.08"}}, "notes": ["Whatever has over nine atoms other than H is in a wider cell than the rest. Each energy is taken against its own cell's clean slab.", "In rev-vdW-DF2, r²SCAN+rVV10, optB88-vdW, RPBE the top lies below the reactants or the products, so the barrier is only the rise to the higher of those."], "notes_on_the_results": {"doubts": ["The minimum just after the top lies 0.69 eV below the products apart, so the way back from there is that much higher."]}, "run_times": ["a search for a fragment's poses with the learned potential PET-MAD (131 atoms): 1,043 s on 16 vCPUs (AMD EPYC).", "a search for a step's saddles with the learned potential PET-MAD (135 atoms): 2,391 s on 16 vCPUs (AMD EPYC).", "rev-vdW-DF2 search for a saddle and its ends in our DFT code, with the learned potential PET-MAD choosing the steps, 2 runs (135 atoms): 737 to 1,361 s each on 16 vCPUs (AMD EPYC).", "rev-vdW-DF2 relaxation of a slab in our DFT code (112 atoms): 53 s on 16 vCPUs (AMD EPYC).", "rev-vdW-DF2 single point on a slab in our DFT code, with a search for lower electronic states, 3 runs (112 to 135 atoms): 30 to 324 s each on 16 vCPUs (AMD EPYC).", "r²SCAN+rVV10 single point on a slab in our DFT code, with a search for lower electronic states, 2 runs (112 to 135 atoms): 126 to 331 s each on 16 vCPUs (AMD EPYC, Intel Xeon).", "optB88-vdW single point on a slab in our DFT code, with a search for lower electronic states, 2 runs (112 to 135 atoms): 43 to 45 s each on 16 vCPUs (AMD EPYC).", "RPBE single point on a slab in our DFT code, with a search for lower electronic states, 2 runs (112 to 135 atoms): 31 to 41 s each on 16 vCPUs (AMD EPYC, Intel Xeon).", "searches for saddles and their ends with a learned potential, and not DFT (135 atoms): 42 s on one shared H100.", "rev-vdW-DF2 force constants of an adsorbate by finite differences in our DFT code, 4 runs (135 atoms): 843 to 1,014 s each on 16 vCPUs (AMD EPYC, Intel Xeon)."]}